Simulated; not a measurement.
{"title": "First ligand exchange, on hydroxylated wurtzite ZnO(10-10), with 3.0 terminal OH, 3.0 bridging OH and 3.0 H₂O per nm²: AlCl₃ monomer binds at O–H and loses Cl as HCl", "sort": "first ligand exchange", "process": "Steps of this sort occur in a precursor's half-cycle of atomic layer deposition. These molecules and this surface are one of many combinations that were calculated for comparison, and need not be a working process.", "equation": "O–H* + AlCl₃ → O–AlCl₂* + HCl", "notation": "A star marks what is bound to the surface. AlCl₃ arrives as a monomer. Such compounds can form dimers or chains, and the energies leave out what it takes to part those.", "surface": "hydroxylated wurtzite ZnO(10-10), with 3.0 terminal OH, 3.0 bridging OH and 3.0 H₂O per nm²", "molecules": ["AlCl₃, aluminium trichloride", "HCl, hydrogen chloride"], "series": [{"series": "on several surfaces: AlCl₃ monomer binds at X–H and loses Cl as HCl", "what_changes": "the surface", "here": "hydroxylated wurtzite ZnO(10-10), with 3.0 terminal OH, 3.0 bridging OH and 3.0 H₂O per nm²"}, {"series": "on hydroxylated wurtzite ZnO(10-10), with 3.0 terminal OH, 3.0 bridging OH and 3.0 H₂O per nm²: MCl₃ binds at O–H and loses Cl as HCl", "what_changes": "the central atom M", "here": "Al (monomer)"}, {"series": "on hydroxylated wurtzite ZnO(10-10), with 3.0 terminal OH, 3.0 bridging OH and 3.0 H₂O per nm²: AlL₃ binds at O–H and loses L as HL", "what_changes": "the ligand L", "here": "Cl (monomer)"}], "method": {"slab": "The slab was cut from the bulk crystal, with 4 bilayers, of which the lowest 2 are held. Water was partly split on it, at places that were sought with the learned potential PET-MAD and ranked in r²SCAN+rVV10. Its back has the same ending, which is held too. The cell has r²SCAN+rVV10's own lattice constants. For this record DFT relaxed all but the 88 held atoms of the slab's 176 (Zn₆₄H₃₂O₈₀), in a periodic cell of 12.90 by 10.39 Å at 90° (1.34 nm²) that is 30 Å high.", "dft": "Plane-wave PAW DFT in our DFT code, with a cutoff of 540 eV (around which the plane waves fade out), the Γ point alone, Gaussian smearing of 0.01 eV and a dipole correction. Each gas is one molecule in a box, at the same cutoff. Structures were converged on r²SCAN+rVV10's own forces, to 0.03 eV/Å unless a doubt says otherwise, by our optimiser, in which a learned potential only chooses the next point. Each energy is then a single point with a search for lower electronic states, magnetic ones included. The values in HSE06-D3(BJ), rev-vdW-DF2, RPBE and ωB97M-V are such single points on r²SCAN+rVV10's structures, and not those methods' own minima or saddles. RPBE has no dispersion term, so can put a state that dispersion binds, as it does a large adsorbed molecule, far too high.", "search": "Paths were searched with the potential PET-MAD (PET-MAD-S 1.6, learned from r²SCAN without spin), with D3(BJ) added. From 30 choices of reacting atoms it relaxed 241 poses with the bonds half made, tried to climb from 40 of them to saddles, and drove the bonds from 20 other starts, and found 13 paths, repeats included. The choices were of these sorts: at an OH bonded to one Zn, with that group's own hydrogen; at an OH₂ bonded to one Zn, with that group's own hydrogen; at an OH bonded to three Zn, with that group's own hydrogen; at an OH₂ bonded to one Zn, with the proton of a neighbour, an OH bonded to one Zn; at an OH bonded to three Zn, with the proton of a neighbour, an OH bonded to one Zn; at an OH bonded to one Zn, with the proton of a neighbour, an OH bonded to three Zn; at an OH bonded to one Zn, with the proton of a neighbour, an OH₂ bonded to one Zn; at an OH₂ bonded to one Zn, with that group's own hydrogen, from a start that also touches an O atom bonded to three Zn; and 4 more. A second learned potential made 166 further searches for saddles and relaxed 200 poses of the adsorbed gas. The path that is given began as the second potential's proposal. 6 of the lowest paths were then tried in DFT. The record gives one that runs downhill from the gas if there is one, and otherwise the lowest, preferring those without side reactions. Each saddle has a negative curvature in DFT, and was followed down on both sides. A lower path, or another reaction altogether, may exist. Any barrier between the gas and the path's start wasn't searched for in DFT.", "zero_point_terms": "They are harmonic, from the vibrations of 15 atoms at and around the reacting bonds, with all the others held. Each is for r²SCAN+rVV10's own states, and needn't suit a method whose value is between others.", "warnings": "The optimiser's points go through the program's interface for dynamics, which can warn of a trajectory's energy whenever the search jumps to an unrelated structure. A real change of electronic state at a given structure shows against its single point, and is then listed as a doubt."}, "known_errors": ["This sort of step missed our check against measurements. Against 4 measured apparent activation energies, of silanes with silica's OH and of water with Al–CH₃, with zero-point terms added, r²SCAN+rVV10 was off by 0.27 eV on average (31% of their mean size), and too low in 2. On the same structures the error was 0.26 eV (30%) in HSE06-D3(BJ), 0.28 eV (33%) in rev-vdW-DF2, 0.48 eV (56%) in RPBE. Of 5 differences over 0.3 eV between those cases, r²SCAN+rVV10 had the right sign in 3, and was off by 0.45 eV (55%) on average. One reference was measured in supercritical CO₂, and one is our slope through two measured rates. No barrier of a metal precursor, or on a nitride, was checked. As a rough test of energies, one molecule's ligand exchanges in r²SCAN+rVV10 released this share of a whole cycle's measured heat, which includes the film's condensation: 72% for Al₂O₃.", "In 97 random steps of this kind, searched with one potential, a second search with twice the tries found a path more than 0.1 eV lower, or one with no barrier, in 16, where barriers averaged 0.9 eV. Three slower ones hadn't ended, and neither search can find a mechanism that wasn't among its routes.", "On our structures, mostly of non-metals, VASP's single points repeated 133 of r²SCAN+rVV10's barriers to 0.008 eV on average (1% of their mean size), and 159 reaction energies to 0.012 eV (1%). A finer k-mesh moved such values by under 0.01 eV on average (under 1%), and by 0.17 eV at most.", "Energies are electronic ones, extrapolated to no smearing, with no zero-point, thermal or entropy terms and no spin–orbit coupling. They hold for this slab and coverage, and the slab's size wasn't varied for this case."], "doubts": ["Some of these results are doubtful; see the notes after them."], "reacting_bonds": {"site_and_mechanism": "at an OH₂ bonded to one Zn, with that group's own hydrogen, from a start that also touches an OH bonded to one Zn", "bonds_to_form": ["H169–Cl179", "Al177–O162"], "bonds_to_break": ["O162–H169"], "pairs_that_the_search_drew_together": ["Al177–O164"], "bonds_free_to_break_or_stay": ["Al177–Cl179"]}, "outcome": "Two saddles were found on the path. The path's largest rise is from intermediate 2 to the products apart.", "values": [{"quantity": "barrier", "definition": "The energy of saddle 2 less that of intermediate 2. It's the path's largest rise from a minimum to a later saddle.", "eV": {"r²SCAN+rVV10": 0.83, "HSE06-D3(BJ)": 0.91, "rev-vdW-DF2": 0.7, "RPBE": 0.71, "ωB97M-V": 0.9}, "agreement": "The slab's 4 methods with dispersion span 0.21 eV, or 25% of r²SCAN+rVV10's value.", "zero_point_term_to_add_eV": {"r²SCAN+rVV10": -0.21}}, {"quantity": "saddle's energy from the gas", "definition": "The energy of saddle 1 less that of the reactants apart. It's negative where the saddle lies below the gas's level. In RPBE and ωB97M-V, another of the path's saddles or minima gives a larger value, which is the one given.", "eV": {"r²SCAN+rVV10": -2.07, "HSE06-D3(BJ)": -2.13, "rev-vdW-DF2": -1.74, "RPBE": -0.75, "ωB97M-V": -2.01}, "agreement": "The slab's 4 methods with dispersion agree on the sign, and span 0.39 eV, or 19% of r²SCAN+rVV10's value. RPBE, without dispersion, has the same sign as r²SCAN+rVV10.", "zero_point_term_to_add_eV": {"r²SCAN+rVV10": 0.01}}, {"quantity": "reverse barrier, out of an earlier well", "definition": "The energy of saddle 1 less that of intermediate 2. It's the largest such rise on the way back from the path's end. Intermediate 2 comes before the step's own change is complete, and from the path's end back to it the largest rise is only 0.04 eV in r²SCAN+rVV10.", "eV": {"r²SCAN+rVV10": 0.88, "HSE06-D3(BJ)": 0.9, "rev-vdW-DF2": 0.76, "RPBE": 0.57, "ωB97M-V": 0.82}, "agreement": "The slab's 4 methods with dispersion span 0.14 eV, or 16% of r²SCAN+rVV10's value.", "zero_point_term_to_add_eV": {"r²SCAN+rVV10": -0.02}}, {"quantity": "largest rise", "definition": "Each method's own largest rise from one state to a later one, between the reactants and the products, among the states that it calculated. In r²SCAN+rVV10 it's from intermediate 2 to the products apart.", "eV": {"r²SCAN+rVV10": 1.14, "HSE06-D3(BJ)": 1.16, "rev-vdW-DF2": 0.94, "RPBE": 0.71, "ωB97M-V": 1.07}, "agreement": "The slab's 4 methods with dispersion span 0.22 eV, or 19% of r²SCAN+rVV10's value.", "zero_point_term_to_add_eV": {"r²SCAN+rVV10": -0.15}}, {"quantity": "adsorption energy", "definition": "The energy of the adsorbed complex less that of the reactants apart. It's negative where the gas binds. The value includes a change of the surface's own, in which H160–O167 parted. Only places near the reacting sites were searched.", "eV": {"r²SCAN+rVV10": -2.71, "HSE06-D3(BJ)": -2.74, "rev-vdW-DF2": -2.23, "RPBE": -0.85, "ωB97M-V": -2.73}, "agreement": "The slab's 4 methods with dispersion agree on the sign, and span 0.51 eV, or 19% of r²SCAN+rVV10's value. RPBE, without dispersion, has the same sign as r²SCAN+rVV10.", "zero_point_term_to_add_eV": {"r²SCAN+rVV10": 0.04}}, {"quantity": "reaction energy", "definition": "The energy of the products apart less that of the reactants apart. It's negative where the step releases energy. The surface after was relaxed from this path's end, and may not be in its lowest form.", "eV": {"r²SCAN+rVV10": -1.81, "HSE06-D3(BJ)": -1.87, "rev-vdW-DF2": -1.56, "RPBE": -1.04, "ωB97M-V": -1.84}, "agreement": "The slab's 4 methods with dispersion agree on the sign, and span 0.31 eV, or 17% of r²SCAN+rVV10's value. RPBE, without dispersion, has the same sign as r²SCAN+rVV10.", "zero_point_term_to_add_eV": {"r²SCAN+rVV10": -0.12}}, {"quantity": "reaction energy to the lowest product found", "definition": "The same equation's energy, to the lowest product of a separate search over sites and conformers, which a learned potential proposed and DFT relaxed. No path to that product was calculated. This case's series take this value. Its route or site, before it relaxed: at an OH₂ bonded to one Zn, with that group's own hydrogen, from a start that also touches an O atom bonded to three Zn. In it O147 is bonded to Al177, Zn140, Zn134 and Zn128; O167 is bonded to H160, Al177 and Zn144; Al177 is bonded to O167, O147, Cl179 and Cl180. It's the lower of the two in r²SCAN+rVV10, but in RPBE the product of the plain reaction energy lies lower.", "eV": {"r²SCAN+rVV10": -1.93, "HSE06-D3(BJ)": -1.95, "rev-vdW-DF2": -1.61, "RPBE": -0.67, "ωB97M-V": -1.99}, "agreement": "The slab's 4 methods with dispersion agree on the sign, and span 0.38 eV, or 20% of r²SCAN+rVV10's value. RPBE, without dispersion, has the same sign as r²SCAN+rVV10."}, {"quantity": "reaction energy before anything leaves", "definition": "The energy of the path's end less that of the reactants apart.", "eV": {"r²SCAN+rVV10": -2.15, "HSE06-D3(BJ)": -2.19, "rev-vdW-DF2": -1.83, "RPBE": -0.86, "ωB97M-V": -2.13}, "agreement": "The slab's 4 methods with dispersion agree on the sign, and span 0.36 eV, or 17% of r²SCAN+rVV10's value. RPBE, without dispersion, has the same sign as r²SCAN+rVV10.", "zero_point_term_to_add_eV": {"r²SCAN+rVV10": -0.08}}, {"quantity": "desorption energy of what leaves", "definition": "The energy of the products apart less that of the path's end. It includes the surface's relaxation afterwards, and no barrier to it was searched for.", "eV": {"r²SCAN+rVV10": 0.34, "HSE06-D3(BJ)": 0.32, "rev-vdW-DF2": 0.27, "RPBE": -0.18, "ωB97M-V": 0.28}, "agreement": "The slab's 4 methods with dispersion agree on the sign, and span 0.07 eV, or 21% of r²SCAN+rVV10's value. RPBE, without dispersion, has the opposite sign to r²SCAN+rVV10.", "zero_point_term_to_add_eV": {"r²SCAN+rVV10": -0.04}}], "rate_constants": {"about": "log₁₀ of rates in s⁻¹ over one saddle at one site, by harmonic transition-state theory. Each takes its method's energies, and r²SCAN+rVV10's quantum vibrations of the atoms that the zero-point terms cover, with those under 50 cm⁻¹ raised to that. The spread is that of the methods with dispersion. It isn't the whole error, since tunnelling, other paths, anharmonic motion and the other atoms' entropy are left out. None is given where a barrier is too low for the theory, or from a molecule that the method binds by under 3kT. They haven't been checked against measurements, and aren't rates of growth or etching.", "tables": [{"of": "From intermediate 2 over saddle 2. The products lie above this saddle, so the whole step can be far slower.", "rates": [{"celsius": 100, "log10_per_second": {"r²SCAN+rVV10": 4.7, "HSE06-D3(BJ)": 3.6, "rev-vdW-DF2": 6.4, "RPBE": 6.3, "ωB97M-V": 3.7}, "spread_in_decades": 2.8}, {"celsius": 200, "log10_per_second": {"r²SCAN+rVV10": 6.5, "HSE06-D3(BJ)": 5.7, "rev-vdW-DF2": 7.9, "RPBE": 7.8, "ωB97M-V": 5.7}, "spread_in_decades": 2.2}, {"celsius": 300, "log10_per_second": {"r²SCAN+rVV10": 7.7, "HSE06-D3(BJ)": 7.1, "rev-vdW-DF2": 8.9, "RPBE": 8.8, "ωB97M-V": 7.1}, "spread_in_decades": 1.8}, {"celsius": 400, "log10_per_second": {"r²SCAN+rVV10": 8.6, "HSE06-D3(BJ)": 8.0, "rev-vdW-DF2": 9.5, "RPBE": 9.5, "ωB97M-V": 8.0}, "spread_in_decades": 1.5}]}, {"of": "Backwards from intermediate 2 over saddle 1.", "rates": [{"celsius": 100, "log10_per_second": {"r²SCAN+rVV10": 0.8, "HSE06-D3(BJ)": 0.4, "rev-vdW-DF2": 2.3, "RPBE": 4.9, "ωB97M-V": 1.6}, "spread_in_decades": 1.9}, {"celsius": 200, "log10_per_second": {"r²SCAN+rVV10": 3.2, "HSE06-D3(BJ)": 2.9, "rev-vdW-DF2": 4.4, "RPBE": 6.5, "ωB97M-V": 3.9}, "spread_in_decades": 1.5}, {"celsius": 300, "log10_per_second": {"r²SCAN+rVV10": 4.8, "HSE06-D3(BJ)": 4.6, "rev-vdW-DF2": 5.8, "RPBE": 7.5, "ωB97M-V": 5.4}, "spread_in_decades": 1.2}, {"celsius": 400, "log10_per_second": {"r²SCAN+rVV10": 6.0, "HSE06-D3(BJ)": 5.8, "rev-vdW-DF2": 6.8, "RPBE": 8.3, "ωB97M-V": 6.4}, "spread_in_decades": 1.0}]}]}, "notes": ["Where two minima follow each other on the path, the saddle between them wasn't located. They can differ in conformation or in bonding."], "states": {"about": "All of these are r²SCAN+rVV10's, unless a key names another method. An atom's number is its place in the cell, and a bonded neighbour is any atom within about 1.3 times the sum of the covalent radii, which at a saddle can be a mere contact. Energies count from the surface before the step, with any arriving gas far away. An imaginary wavenumber is from DFT's curvature along a direction that the optimiser's model gave, so its size is a lower limit. Stiff vibrations are the harmonic ones above 1300 cm⁻¹, of the atoms around the reacting bonds alone. A slab's gap and edges are those of the whole thin slab at its k-points, surface states and underside included, so they aren't the material's own. Where a molecule has no bound empty level, its LUMO is a state of its box. The dipole is the whole cell's, and is positive where its positive end is on top.", "in_order": [{"state": "the surface before the step", "is": "a minimum", "lengths_Å": {"O162–H169": 1.0}, "stiff_vibrations_per_cm": [1367, 1698, 3005, 3014, 3071, 3838], "bonded_neighbours_Å": {"O162": "H169 1.00, H159 1.00, Zn141 2.02", "O164": "H173 0.96, Zn149 1.93", "H169": "O162 1.00"}, "bader_charges_e": {"O162": -1.26, "O164": -1.25, "H169": 0.64}, "gap_eV": {"r²SCAN+rVV10": 1.8, "HSE06-D3(BJ)": 3.14}, "band_edges_from_the_vacuum_eV": {"r²SCAN+rVV10": {"highest_filled": -5.87, "lowest_empty": -4.07}, "HSE06-D3(BJ)": {"highest_filled": -6.81, "lowest_empty": -3.67}}, "dipole_e_Å": -0.04}, {"state": "the arriving gas", "is": "a molecule of AlCl₃", "lengths_Å": {"Al177–Cl179": 2.07}, "bonded_neighbours_Å": {"Al177": "Cl179 2.07, Cl180 2.07, Cl178 2.07", "Cl179": "Al177 2.07"}, "bader_charges_e": {"Al177": 2.44, "Cl179": -0.81}, "homo_lumo_gap_eV": {"r²SCAN+rVV10": 6.51, "HSE06-D3(BJ)": 7.14}}, {"state": "the adsorbed complex", "is": "a minimum off the path, the lowest that was found with the gas whole and none of the step's bonds parted, which may lie at another site", "energy_eV": -2.71, "lengths_Å": {"Al177–Cl179": 2.25, "Al177–O167": 1.84, "Al177–O147": 1.87}, "stiff_vibrations_per_cm": [1698, 2749, 2960, 3569, 3684], "bonded_neighbours_Å": {"O147": "Al177 1.87, Zn128 1.96, Zn134 2.00, Zn140 2.08", "O167": "H172 0.97, Al177 1.84, Zn144 1.96", "Al177": "O167 1.84, O147 1.87, Cl178 2.23, Cl179 2.25, Cl180 2.32", "Cl179": "Al177 2.25"}, "bader_charges_e": {"O147": -1.43, "O167": -1.39, "Al177": 2.52, "Cl179": -0.82, "sum over the atoms from the gas": 0.12}, "gap_eV": {"r²SCAN+rVV10": 1.82, "HSE06-D3(BJ)": 3.15}, "dipole_e_Å": -0.76, "other_bonds_since_the_reactants": "Zn140–Cl180, O147–Al177, H160–O168 and O167–Al177 formed, and H160–O167 parted"}, {"state": "the path's start", "is": "a minimum", "energy_eV": -2.59, "lengths_Å": {"H169–Cl179": 2.39, "Al177–O162": 3.87, "O162–H169": 0.97, "Al177–O164": 1.76, "Al177–Cl179": 2.16}}, {"state": "saddle 1", "is": "a saddle", "energy_eV": -2.07, "lengths_Å": {"H169–Cl179": 2.28, "Al177–O162": 2.55, "O162–H169": 0.97, "Al177–O164": 1.81, "Al177–Cl179": 2.15}, "angles_deg": {"O162–H169–Cl179": 124, "Al177–Cl179–H169": 72, "H169–O162–Al177": 82, "Cl179–Al177–O162": 77}, "imaginary_wavenumber_per_cm": 83, "stiff_vibrations_per_cm": [1368, 2597, 3067, 3672, 3716], "bonded_neighbours_Å": {"O162": "H169 0.97, Zn141 1.92", "O164": "H173 0.97, Al177 1.81, Zn149 1.95", "H169": "O162 0.97", "Al177": "O164 1.81, Cl179 2.15, Cl178 2.16, Cl180 2.19", "Cl179": "Al177 2.15"}, "bader_charges_e": {"O162": -1.28, "O164": -1.4, "H169": 0.58, "Al177": 2.51, "Cl179": -0.83}, "gap_eV": {"r²SCAN+rVV10": 1.82, "HSE06-D3(BJ)": 2.89}, "dipole_e_Å": -1.19, "other_bonds_since_the_reactants": "O146–H159 formed, and H159–O162 parted"}, {"state": "intermediate 1", "is": "a minimum", "energy_eV": -2.3, "lengths_Å": {"H169–Cl179": 2.12, "Al177–O162": 1.82, "O162–H169": 0.98, "Al177–O164": 1.93, "Al177–Cl179": 2.38}, "other_bonds_since_the_reactants": "O146–H159 formed, and H159–O162 parted"}, {"state": "intermediate 2", "is": "a minimum", "energy_eV": -2.94, "lengths_Å": {"H169–Cl179": 2.04, "Al177–O162": 1.77, "O162–H169": 0.99, "Al177–O164": 1.78, "Al177–Cl179": 3.98}, "stiff_vibrations_per_cm": [3213, 3298, 3309, 3731], "bonded_neighbours_Å": {"O162": "H169 0.99, Al177 1.77, Zn141 1.98", "O164": "H173 0.97, Al177 1.78, Zn149 1.96", "H169": "O162 0.99", "Al177": "O162 1.77, O164 1.78, Cl178 2.09, Cl180 2.17", "Cl179": "none"}, "bader_charges_e": {"O162": -1.44, "O164": -1.41, "H169": 0.61, "Al177": 2.53, "Cl179": -0.73}, "gap_eV": {"r²SCAN+rVV10": 1.82, "HSE06-D3(BJ)": 3.15}, "dipole_e_Å": -1.12, "other_bonds_since_the_reactants": "O146–H159 formed, and H159–O162 parted"}, {"state": "saddle 2", "is": "a saddle", "energy_eV": -2.11, "lengths_Å": {"H169–Cl179": 1.33, "Al177–O162": 1.76, "O162–H169": 1.72, "Al177–O164": 1.8, "Al177–Cl179": 3.77}, "angles_deg": {"O162–H169–Cl179": 168, "Al177–Cl179–H169": 29, "H169–O162–Al177": 101, "Cl179–Al177–O162": 52}, "imaginary_wavenumber_per_cm": 545, "stiff_vibrations_per_cm": [1339, 1386, 1452, 2264, 3106, 3803], "bonded_neighbours_Å": {"O162": "H159 1.20, Al177 1.76, Zn141 1.99", "O164": "H173 0.96, Al177 1.80, Zn149 1.97", "H169": "Cl179 1.33", "Al177": "O162 1.76, O164 1.80, Cl178 2.10, Cl180 2.17", "Cl179": "H169 1.33"}, "bader_charges_e": {"O162": -1.45, "O164": -1.4, "H169": 0.39, "Al177": 2.53, "Cl179": -0.43}, "gap_eV": {"r²SCAN+rVV10": 1.82, "HSE06-D3(BJ)": 3.16}, "dipole_e_Å": -0.84, "other_bonds_since_the_reactants": "O146–H159 formed"}, {"state": "the path's end", "is": "a minimum", "energy_eV": -2.15, "lengths_Å": {"H169–Cl179": 1.3, "Al177–O162": 1.77, "O162–H169": 1.95, "Al177–O164": 1.79, "Al177–Cl179": 3.95}, "stiff_vibrations_per_cm": [1352, 2355, 2651, 3053, 3800], "bonded_neighbours_Å": {"O162": "H159 1.04, Al177 1.77, Zn141 2.02", "O164": "H173 0.96, Al177 1.79, Zn149 1.98", "H169": "Cl179 1.30", "Al177": "O162 1.77, O164 1.79, Cl178 2.10, Cl180 2.16", "Cl179": "H169 1.30"}, "bader_charges_e": {"O162": -1.46, "O164": -1.4, "H169": 0.35, "Al177": 2.53, "Cl179": -0.37}, "gap_eV": {"r²SCAN+rVV10": 1.81, "HSE06-D3(BJ)": 3.15}, "dipole_e_Å": -0.74}, {"state": "the surface after the step", "is": "a minimum", "lengths_Å": {"Al177–O162": 1.76, "Al177–O164": 1.79}, "stiff_vibrations_per_cm": [1367, 2894, 3017, 3810], "bonded_neighbours_Å": {"O162": "H159 1.01, Al177 1.76, Zn141 1.99", "O164": "H173 0.96, Al177 1.79, Zn149 1.98", "Al177": "O162 1.76, O164 1.79, Cl178 2.10, Cl180 2.16"}, "bader_charges_e": {"O162": -1.45, "O164": -1.4, "Al177": 2.53}, "gap_eV": {"r²SCAN+rVV10": 1.81, "HSE06-D3(BJ)": 3.15}, "band_edges_from_the_vacuum_eV": {"r²SCAN+rVV10": {"highest_filled": -6.68, "lowest_empty": -4.87}, "HSE06-D3(BJ)": {"highest_filled": -7.63, "lowest_empty": -4.48}}, "dipole_e_Å": -0.64}, {"state": "the leaving gas", "is": "a molecule of HCl", "lengths_Å": {"H169–Cl179": 1.28}, "stiff_vibrations_per_cm": [2971], "bonded_neighbours_Å": {"H169": "Cl179 1.28", "Cl179": "H169 1.28"}, "bader_charges_e": {"H169": 0.29, "Cl179": -0.29}, "homo_lumo_gap_eV": {"r²SCAN+rVV10": 7.77, "HSE06-D3(BJ)": 8.29}}]}, "structures": {"about": "Positions in Å of the reacting groups and the atoms that hold them, with the vacuum along +z. The slab is periodic in its plane, so two bonded atoms may be printed a cell apart. The minima and saddles are r²SCAN+rVV10's.", "the path's start": "Zn141 4.86 7.83 17.76; Zn149 1.54 7.77 17.75; H159 5.05 5.62 18.84; O162 5.25 6.54 19.26; O164 0.86 7.24 19.52; H169 4.66 6.65 20.02; H173 -0.10 7.05 19.58; Al177 1.82 7.02 20.99; Cl178 0.65 7.18 22.72; Cl179 3.35 8.51 20.74; Cl180 2.71 5.06 20.72", "saddle 1": "Zn141 4.80 7.81 17.80; Zn149 1.65 7.73 17.72; H159 4.75 5.15 18.50; O162 4.47 6.53 19.19; O164 1.60 7.04 19.54; H169 4.99 6.71 19.99; H173 0.71 7.10 19.92; Al177 2.58 6.33 20.89; Cl178 0.90 6.23 22.25; Cl179 4.08 7.44 21.95; Cl180 2.96 4.21 20.46", "saddle 2": "Zn141 4.83 7.77 17.80; Zn149 1.63 7.78 17.65; H159 4.68 5.42 18.55; O162 4.59 6.41 19.23; O164 1.85 7.21 19.52; H169 5.75 5.49 20.12; H173 1.06 7.33 20.06; Al177 3.25 6.45 20.36; Cl178 3.68 7.50 22.13; Cl179 6.49 4.57 20.71; Cl180 2.59 4.41 20.64", "the path's end": "Zn141 4.83 7.80 17.75; Zn149 1.63 7.79 17.64; H159 4.65 5.63 18.73; O162 4.56 6.50 19.28; O164 1.80 7.23 19.53; H169 5.83 5.40 20.27; H173 0.98 7.30 20.03; Al177 3.19 6.52 20.40; Cl178 3.64 7.62 22.13; Cl179 6.53 4.44 20.81; Cl180 2.61 4.46 20.70"}, "notes_on_the_results": {"doubts": ["By the adsorbed complex, H160–O167 parted too. The equation doesn't show that, and the energies include it.", "By intermediate 1, H159–O162 parted too. The equation doesn't show that, and the energies include it.", "The barrier counts from intermediate 2, in which a bond has already changed, and which lies 0.23 eV below the whole adsorbed gas."]}, "run_times": ["search for the step's paths with the learned potential PET-MAD and D3(BJ) (180 atoms): 17,711 s on 16 vCPUs (AMD EPYC).", "first guesses at the step's saddles with the learned potential PET-MAD and D3(BJ) (180 atoms): 694 s on 16 vCPUs (AMD EPYC).", "searches for saddles and their ends with a learned potential, and not DFT, 3 runs (180 atoms): 30 to 388 s each on one shared H100.", "turning groups about their bonds, with no energies: 4 s on 4 vCPUs (AMD EPYC).", "relaxations with a learned potential, and not DFT, 2 runs (178 to 180 atoms): 36 to 55 s each on one shared H100.", "checks of the proposed structures with the learned potential PET-MAD and D3(BJ), 2 runs (180 atoms): 36 to 453 s each on 8 vCPUs (Intel Xeon).", "r²SCAN+rVV10 relaxation in our DFT code, with the learned potential PET-MAD choosing the steps, 10 runs (176 to 180 atoms): 45 to 169 s each on 16 vCPUs (AMD EPYC, Intel Xeon).", "r²SCAN+rVV10 single point in our DFT code, with a search for lower electronic states, 16 runs (176 to 180 atoms): 79 to 331 s each on 16 vCPUs (AMD EPYC, AMD EPYC 9755, Intel Xeon, Intel Xeon Platinum 8488C).", "r²SCAN+rVV10 relaxation of a molecule in our DFT code, with the learned potential PET-MAD choosing the steps, 2 runs (2 to 4 atoms): 16 to 36 s each on 8 vCPUs (AMD EPYC, Intel Xeon).", "r²SCAN+rVV10 single point of a molecule in our DFT code, with a search for lower electronic states, 2 runs (2 to 4 atoms): 17 to 30 s each on 8 vCPUs (AMD EPYC, AMD EPYC 9755).", "r²SCAN+rVV10 search for saddles and their ends in our DFT code, with the learned potential PET-MAD choosing the steps (180 atoms): 2,912 s on 16 vCPUs (Intel Xeon).", "search for the lowest product with the learned potential PET-MAD and D3(BJ) (180 atoms): 1,312 s on 16 vCPUs (AMD EPYC).", "relaxations with the learned potential PET-MAD and D3(BJ) (178 atoms): 128 s on 16 vCPUs (AMD EPYC).", "rev-vdW-DF2 single point in our DFT code, with a search for lower electronic states, 2 runs (176 to 178 atoms): 78 to 133 s each on 16 vCPUs (AMD EPYC, Intel Xeon).", "RPBE single point in our DFT code, with a search for lower electronic states, 2 runs (176 to 178 atoms): 50 to 66 s each on 16 vCPUs (AMD EPYC, Intel Xeon).", "HSE06-D3(BJ) single point in our DFT code, with a search for lower electronic states (178 atoms): 586 s on 16 vCPUs (AMD EPYC 9755).", "ωB97M-V single point in our DFT code, with a search for lower electronic states, 2 runs (176 to 178 atoms): 37 to 55 s each on one H100.", "rev-vdW-DF2 single point of a molecule in our DFT code, with a search for lower electronic states, 2 runs (2 to 4 atoms): 15 to 16 s each on 8 vCPUs (AMD EPYC, AMD EPYC 9755).", "RPBE single point of a molecule in our DFT code, with a search for lower electronic states, 2 runs (2 to 4 atoms): 6 to 9 s each on 8 vCPUs (AMD EPYC).", "HSE06-D3(BJ) single point of a molecule in our DFT code, with a search for lower electronic states, 2 runs (2 to 4 atoms): 14 to 15 s each on 8 vCPUs (AMD EPYC, AMD EPYC 9755).", "ωB97M-V single point of a molecule in our DFT code, with a search for lower electronic states, 2 runs (2 to 4 atoms): 33 to 43 s each on 8 vCPUs (AMD EPYC, AMD EPYC 9755).", "HSE06-D3(BJ) single point in our DFT code, with a search for lower electronic states (176 atoms): 21 s on one H100.", "rev-vdW-DF2 single points on 6 structures in our DFT code, with a search for lower electronic states (180 atoms): 483 s on 16 vCPUs (Intel Xeon).", "RPBE single points on 6 structures in our DFT code, with a search for lower electronic states (180 atoms): 416 s on 16 vCPUs (Intel Xeon 6975P-C).", "HSE06-D3(BJ) single points on 6 structures in our DFT code, with a search for lower electronic states (180 atoms): 103 s on one H100.", "ωB97M-V single points on 6 structures in our DFT code, with a search for lower electronic states (180 atoms): 207 s on one H100.", "r²SCAN+rVV10 force constants by finite differences in our DFT code, 7 runs (176 to 180 atoms): 755 to 1,469 s each on 16 vCPUs (AMD EPYC, Intel Xeon).", "r²SCAN+rVV10 force constants by finite differences in our DFT code, 2 runs (2 to 4 atoms): 22 to 61 s each on 8 vCPUs (AMD EPYC)."]}